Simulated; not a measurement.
{"material": "amorphous SiO₂/largely crystalline HfO₂ with an oxide layer of 50% Lu and 50% P", "family": "dipole layers between amorphous silica and largely crystalline hafnia", "design": {"dopant": "P", "codopant": "Lu", "share": 50}, "added_cations_1e14_per_cm2": {"Lu": 3.63, "P": 3.63}, "method": "Learned potentials made this structure. NEP89 quenched the two films, and PET-MAD relaxed them, and then, with every mass set to 25 u, melted the middle of the stack at 5000 K, held it at 3200 K for 4.5 ps, cooled it to 1400 K in 9 ps and then to 100 K, and relaxed it. r²SCAN at 500 eV (PAW, Γ point, dipole correction) then relaxed it for up to 12 steps, towards 0.12 eV/Å. Atoms tagged 0 stayed where the potentials put them, and those tagged 2 moved as one body. The undoped stacks' and crystalline oxides' values were calculated beforehand in the DFT code, with the same PAW files. A threshold shift is the vacuum step of a blank, which is the same stack with a layer of HfO₂, less this stack's. In trials with P alone, no chain of bonds joined the silica to the hafnia in 3 of 16 cells. The shift of such a cell is that of two separate faces with the oxide between them, and not of a bonded gate stack.", "check_against_measurements": "This method missed its check: for six elements, differences between mean shifts were 0.32 V off, where 0.25 was allowed and predicting no change gives 0.44. That supports a large change's direction, and not its size. The other quantities are unchecked. No measured shift was compared for Lu. No measured shift was compared for P.", "limits": "There is no silicon channel, gate metal or fixed charge, and the layer was put at the interface by hand. The potentials have no explicit long-range electrostatics. PET-MAD's energies favour large dipoles more than r²SCAN's do, so it probably exaggerates differences between layers. The slab's free faces can set its gap. The melt's height is fixed by an assumed volume for each oxide, which the added thickness mostly repeats.", "note": "This is one small glass. Its step scatters from glass to glass by 0.6 to 1.2 V, depending on the layer, so only the mean of many is a prediction. A state's shares are as the DFT code divides it among the atoms, and another division would give other shares.", "zero_of_the_shifts": "The blank only adds HfO₂ to HfO₂, which should shift nothing, yet its vacuum step lies 0.26 ± 0.05 V from that of the stack with no layer, for an unknown cause. So the zero of these shifts is unsure by about that much, and those from the blank were mostly more negative than the measured ones.", "threshold_shift_of_all_cells_V": {"mean": -0.295, "standard_error": 0.094, "cells": 126, "mean_from_the_stack_with_no_layer": -0.034}, "r2SCAN": {"vacuum_step_hafnia_less_silica_eV": -0.118, "slab_gap_eV": 2.978, "highest_filled_state_shares": {"O": 0.91, "Si": 0.01, "Hf": 0.0, "P": 0.0, "Lu": 0.07}, "lowest_empty_state_shares": {"O": 0.58, "Si": 0.41, "Hf": 0.0, "P": 0.0, "Lu": 0.01}, "threshold_shift_V": -1.744, "largest_force_left_eV_per_angstrom": 1.774, "dopants": {"Lu": {"effective_coordination_number": 4.74, "oxygen_bond_angstrom": 2.17, "share_of_its_oxygens_on_Si": 0.32, "share_of_its_oxygens_on_Hf": 0.55}, "P": {"effective_coordination_number": 3.89, "oxygen_bond_angstrom": 1.536, "share_of_its_oxygens_on_Si": 0.27, "share_of_its_oxygens_on_Hf": 0.4}}, "Si_O_Si_bridges": 40, "oxygens_on_one_Si": 15, "O_O_bonds": 0}, "structure_from_the_learned_potentials": {"cell_angstrom": [10.5, 10.5, 30.0], "elements": "O O O O Si O Si O O O O O Si O O Si Si Si O Si Si O O O Si O Si O O Si O O O Si O O O O O Si Si O O Si O O O O O Si Si O O O O O O Si Si O Si O O O Si Si O O Si O O Si O Hf Hf O O O O O O O O O O O O Hf O O Hf Hf O O O Hf Hf O O Hf O Hf Hf O Hf Hf Hf Hf O O Hf O Hf O O O O O O O O O O Hf O O O O Hf Hf Hf Hf O O O O Hf O Hf O O Hf O O O P O O O O Lu O P O O Lu Lu O O O Lu O P P O O O O", "tags": "010011110010000101000110111100010010000011101100100010111111000110101101212112222211122112221222111211121121112222121111211121222112122222212111111111111111111111111111", "positions_angstrom": [[7.958, 3.794, 7.77], [6.312, 8.686, 10.134], [5.118, 6.359, 5.47], [9.864, 5.05, 6.219], [2.858, 9.737, 9.667], [0.811, 2.921, 9.92], [4.563, 3.307, 10.337], [6.97, 9.803, 14.399], [9.252, 0.925, 7.921], [0.346, 1.408, 5.788], [4.899, 1.708, 10.591], [6.62, 9.999, 7.784], [1.799, 3.466, 8.732], [5.679, 4.941, 7.559], [5.818, 0.955, 5.611], [1.758, 7.58, 11.385], [1.825, 1.175, 6.466], [6.827, 7.423, 11.036], [1.164, 7.209, 6.677], [4.845, 2.131, 6.162], [5.746, 4.946, 5.926], [6.104, 3.692, 9.824], [6.598, 1.352, 12.536], [1.703, 10.051, 6.471], [0.819, 1.418, 10.571], [5.574, 6.381, 11.008], [7.365, 8.316, 14.084], [7.102, 7.94, 12.51], [5.318, 7.782, 7.799], [0.31, 5.913, 7.251], [3.46, 8.271, 6.125], [0.894, 1.706, 12.156], [8.858, 8.914, 8.95], [5.643, 9.071, 8.733], [2.75, 8.827, 10.99], [2.117, 8.838, 8.55], [7.311, 4.863, 5.461], [4.976, 3.59, 5.41], [1.847, 2.175, 7.754], [2.095, 8.552, 6.952], [9.5, 7.493, 9.565], [1.186, 7.758, 12.837], [7.474, 0.725, 9.976], [9.296, 1.217, 6.292], [8.872, 7.958, 14.47], [3.325, 3.618, 9.339], [4.357, 10.012, 9.051], [9.771, 6.56, 8.276], [8.234, 6.879, 10.406], [6.4, 3.652, 8.243], [5.002, 7.804, 6.2], [8.697, 2.614, 5.716], [0.418, 7.514, 10.393], [8.28, 0.032, 5.742], [10.028, 0.473, 10.294], [9.269, 0.751, 17.338], [4.325, 4.174, 11.672], [8.862, 0.062, 9.238], [7.84, 0.446, 18.025], [2.842, 6.319, 11.355], [6.719, 10.214, 6.146], [3.318, 1.574, 5.888], [5.481, 2.404, 7.672], [7.464, 2.565, 15.111], [7.026, 3.893, 15.934], [8.514, 4.124, 6.273], [2.14, 0.642, 10.02], [6.064, 8.851, 5.522], [6.396, 1.265, 11.02], [6.231, 7.394, 14.892], [1.253, 4.799, 7.983], [4.306, 5.798, 11.854], [6.277, 2.428, 22.767], [9.115, 9.274, 20.411], [7.741, 2.426, 24.159], [7.57, 1.496, 19.262], [4.902, 6.179, 18.954], [1.024, 5.929, 22.77], [1.024, 9.433, 22.766], [1.026, 2.432, 22.776], [8.999, 9.442, 22.569], [3.788, 7.682, 24.526], [7.393, 6.182, 18.851], [2.21, 0.439, 20.404], [0.947, 6.697, 15.425], [6.594, 4.174, 24.589], [3.751, 9.443, 22.57], [0.853, 0.843, 18.854], [2.062, 2.459, 19.034], [3.786, 4.18, 24.536], [5.164, 7.677, 23.06], [7.746, 5.925, 24.158], [2.477, 7.758, 20.462], [1.349, 7.681, 24.579], [9.002, 2.429, 22.577], [5.158, 0.679, 23.059], [0.34, 8.254, 14.525], [1.545, 9.432, 15.745], [4.046, 9.336, 16.312], [10.408, 0.682, 23.061], [4.757, 0.699, 21.035], [8.708, 5.913, 20.391], [3.657, 9.547, 20.53], [6.599, 7.676, 24.585], [3.571, 5.879, 20.422], [4.658, 0.548, 17.665], [7.746, 9.43, 24.156], [8.819, 2.529, 20.45], [2.543, 10.295, 17.927], [2.383, 4.225, 20.741], [2.496, 5.929, 24.156], [6.273, 9.428, 22.77], [2.495, 2.43, 24.164], [9.034, 4.18, 24.533], [2.302, 7.862, 17.5], [1.342, 0.678, 24.588], [4.946, 9.432, 18.92], [0.141, 9.314, 18.969], [10.19, 5.978, 19.038], [7.647, 4.137, 20.385], [9.033, 0.678, 24.534], [4.982, 7.742, 20.967], [4.87, 4.138, 20.798], [6.226, 7.76, 19.34], [6.591, 0.679, 24.585], [2.254, 5.748, 18.75], [3.784, 0.682, 24.532], [1.345, 4.182, 24.59], [10.411, 7.681, 23.057], [0.933, 4.183, 19.206], [1.032, 7.478, 19.142], [10.41, 4.178, 23.065], [10.244, 7.663, 20.916], [9.001, 5.931, 22.573], [9.038, 7.682, 24.526], [3.753, 5.926, 22.573], [2.495, 9.433, 24.154], [3.751, 2.434, 22.578], [5.158, 4.175, 23.064], [0.765, 4.215, 17.192], [6.275, 5.924, 22.774], [3.529, 2.417, 20.459], [7.785, 9.452, 18.791], [9.943, 0.671, 20.766], [7.702, 7.778, 20.748], [2.575, 2.12, 15.584], [0.224, 10.333, 13.672], [2.192, 1.41, 14.177], [6.543, 0.523, 16.986], [10.129, 4.181, 20.924], [6.156, 1.102, 14.667], [4.603, 6.147, 13.414], [5.374, 6.114, 14.798], [3.997, 1.478, 15.842], [1.486, 1.688, 16.557], [9.827, 2.81, 16.44], [2.268, 5.512, 16.442], [8.36, 4.316, 16.706], [10.08, 2.563, 18.878], [6.388, 4.949, 14.736], [6.085, 4.347, 18.882], [10.329, 2.268, 14.359], [0.675, 1.258, 13.652], [2.618, 9.185, 16.785], [4.646, 2.132, 18.809], [4.352, 6.07, 15.868], [5.804, 3.692, 16.933], [2.727, 3.597, 15.368]]}, "structure_after_r2SCAN": {"cell_angstrom": [10.5, 10.5, 30.0], "elements": "O O O O Si O Si O O O O O Si O O Si Si Si O Si Si O O O Si O Si O O Si O O O Si O O O O O Si Si O O Si O O O O O Si Si O O O O O O Si Si O Si O O O Si Si O O Si O O Si O Hf Hf O O O O O O O O O O O O Hf O O Hf Hf O O O Hf Hf O O Hf O Hf Hf O Hf Hf Hf Hf O O Hf O Hf O O O O O O O O O O Hf O O O O Hf Hf Hf Hf O O O O Hf O Hf O O Hf O O O P O O O O Lu O P O O Lu Lu O O O Lu O P P O O O O", "tags": "010011110010000101000110111100010010000011101100100010111111000110101101212112222211122112221222111211121121112222121111211121222112122222212111111111111111111111111111", "positions_angstrom": [[7.958, 3.794, 7.77], [6.295, 8.686, 10.139], [5.118, 6.359, 5.47], [9.864, 5.05, 6.219], [2.853, 9.734, 9.68], [0.818, 2.912, 9.917], [4.602, 3.31, 10.323], [7.13, 9.414, 14.795], [9.252, 0.925, 7.921], [0.346, 1.408, 5.788], [4.978, 1.739, 10.609], [6.62, 9.999, 7.784], [1.799, 3.466, 8.732], [5.679, 4.941, 7.559], [5.818, 0.955, 5.611], [1.792, 7.526, 11.338], [1.825, 1.175, 6.466], [6.816, 7.416, 11.063], [1.164, 7.209, 6.677], [4.845, 2.131, 6.162], [5.746, 4.946, 5.926], [6.096, 3.775, 9.799], [6.167, 0.294, 12.528], [1.703, 10.051, 6.471], [0.83, 1.413, 10.58], [5.589, 6.355, 10.992], [7.424, 8.019, 14.136], [7.012, 7.954, 12.537], [5.318, 7.782, 7.799], [0.31, 5.913, 7.251], [3.46, 8.271, 6.125], [0.894, 1.661, 12.165], [8.858, 8.914, 8.95], [5.643, 9.071, 8.733], [2.75, 8.821, 10.992], [2.117, 8.838, 8.55], [7.311, 4.863, 5.461], [4.976, 3.59, 5.41], [1.847, 2.175, 7.754], [2.095, 8.552, 6.952], [9.5, 7.497, 9.573], [1.302, 7.552, 12.821], [7.481, 0.687, 10.01], [9.296, 1.217, 6.292], [8.952, 7.566, 14.276], [3.335, 3.585, 9.327], [4.357, 10.012, 9.051], [9.771, 6.56, 8.276], [8.239, 6.911, 10.431], [6.4, 3.652, 8.243], [5.002, 7.804, 6.2], [8.697, 2.614, 5.716], [0.428, 7.528, 10.372], [8.28, 0.032, 5.742], [10.049, 0.466, 10.272], [9.103, 0.551, 17.397], [4.32, 4.146, 11.664], [8.864, 0.058, 9.251], [7.696, 0.221, 18.102], [2.881, 6.289, 11.171], [6.719, 10.214, 6.146], [3.318, 1.574, 5.888], [5.481, 2.404, 7.672], [6.907, 2.195, 14.816], [6.863, 3.546, 15.668], [8.514, 4.124, 6.273], [2.154, 0.647, 10.008], [6.064, 8.851, 5.522], [6.254, 0.829, 11.059], [6.33, 6.991, 14.865], [1.253, 4.799, 7.983], [4.295, 5.771, 11.8], [6.1, 2.22, 22.857], [8.933, 9.055, 20.5], [7.564, 2.218, 24.25], [7.441, 1.237, 19.376], [4.749, 5.968, 19.023], [0.846, 5.721, 22.86], [0.847, 9.225, 22.857], [0.849, 2.224, 22.867], [8.822, 9.234, 22.659], [3.611, 7.474, 24.616], [7.262, 5.982, 18.918], [2.053, 0.2, 20.541], [0.991, 6.524, 15.404], [6.417, 3.966, 24.679], [3.574, 9.235, 22.66], [0.675, 0.614, 19.061], [1.897, 2.222, 19.153], [3.609, 3.972, 24.627], [4.987, 7.469, 23.15], [7.569, 5.717, 24.249], [2.315, 7.557, 20.557], [1.172, 7.473, 24.669], [8.825, 2.221, 22.668], [4.981, 0.471, 23.149], [0.364, 8.035, 14.465], [1.345, 9.27, 15.822], [3.846, 9.199, 16.365], [10.231, 0.474, 23.152], [4.605, 0.5, 21.107], [8.556, 5.704, 20.474], [3.511, 9.328, 20.63], [6.422, 7.468, 24.675], [3.426, 5.683, 20.507], [4.492, 0.39, 17.779], [7.569, 9.222, 24.246], [8.661, 2.325, 20.533], [2.35, 10.146, 18.005], [2.23, 4.032, 20.813], [2.319, 5.721, 24.246], [6.096, 9.22, 22.86], [2.318, 2.222, 24.254], [8.856, 3.972, 24.623], [2.13, 7.714, 17.588], [1.165, 0.471, 24.678], [4.775, 9.241, 18.995], [-0.035, 9.102, 19.075], [10.038, 5.765, 19.123], [7.496, 3.921, 20.416], [8.856, 0.47, 24.624], [4.826, 7.533, 21.041], [4.714, 3.938, 20.903], [6.077, 7.551, 19.409], [6.414, 0.471, 24.675], [2.111, 5.569, 18.84], [3.607, 0.474, 24.623], [1.168, 3.975, 24.681], [10.234, 7.474, 23.147], [0.793, 3.977, 19.285], [0.876, 7.275, 19.238], [10.233, 3.97, 23.155], [10.067, 7.447, 20.999], [8.824, 5.723, 22.663], [8.861, 7.475, 24.616], [3.576, 5.718, 22.663], [2.318, 9.225, 24.244], [3.574, 2.226, 22.668], [4.981, 3.967, 23.154], [0.674, 4.036, 17.268], [6.098, 5.716, 22.864], [3.396, 2.236, 20.552], [7.631, 9.218, 18.856], [9.801, 0.464, 20.86], [7.532, 7.564, 20.834], [2.544, 1.977, 15.586], [0.354, 10.107, 13.495], [2.197, 1.266, 14.163], [6.363, 0.306, 17.113], [9.97, 3.973, 21.01], [5.901, 0.501, 14.753], [4.488, 6.148, 13.366], [5.262, 5.885, 14.732], [3.922, 1.305, 15.917], [1.444, 1.559, 16.528], [9.842, 2.561, 16.471], [2.206, 5.328, 16.512], [8.37, 3.938, 16.018], [9.92, 2.37, 18.951], [6.05, 4.581, 14.553], [5.926, 4.128, 18.929], [10.26, 1.946, 14.373], [0.692, 1.06, 13.618], [2.421, 9.04, 16.866], [4.513, 2.014, 18.879], [4.262, 5.927, 15.827], [5.952, 3.524, 16.962], [2.715, 3.452, 15.368]]}, "run_times": ["melt and quench of 2 cells with the learned potential PET-MAD, 64 runs (168 atoms): 2,691 to 5,800 s each on 4 vCPUs (AMD EPYC, Intel Xeon).", "r²SCAN relaxation, 128 runs (168 atoms): 142 to 1,393 s each on 16 vCPUs (AMD EPYC, Intel Xeon).", "HSE06 single point, 4 runs (168 atoms): 432 to 876 s each on 16 vCPUs (AMD EPYC, Intel Xeon)."]}